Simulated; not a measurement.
{"formula": "GdCrIrO6", "space_group": "P-31c", "property": "Bader charges", "method": {"name": "r²SCAN+U (U = 1 eV on Cr), with Bader's analysis of the density", "program": "our DFT code", "known_error": "In our tests on over 100 crystals, our DFT code's and VASP's mean charges of an element differed by 0.01 e in the median, and by about 0.3 e at most, in perchlorates, where our DFT code's match a calculation with all the electrons."}, "notes": ["A Bader charge is not an oxidation state: in a salt it's usually smaller, and in an alloy it also counts how the atoms share the space.", "Our own script averages the atoms' charges, and gives any maximum of the density on a bond between two like atoms of a non-metal or metalloid to those atoms.", "The values leave out spin–orbit coupling.", "The remaining notes are on the crystal's structure and ground state.", "The magnetic orders were compared without spin–orbit coupling, which is strong on Ir, and can change which is lowest.", "r²SCAN+U can choose the wrong magnetic order, or give one to a crystal that really has none."], "caution": "The crystal's structure or ground state is in some doubt; see the notes after the results.", "values": {"mean_charges_e": {"Gd": 2.28, "Cr": 1.95, "Ir": 2.21, "O": -1.07}, "mean_basin_volumes_Å3": {"Gd": 14.9, "Cr": 7.3, "Ir": 10.8, "O": 12.9}}, "structure": {"cell": {"a": 5.102, "c": 9.819}, "sites": [["Gd", "2b", 0, 0, 0], ["Cr", "2c", "1/3", "2/3", 0.25], ["Ir", "2d", "2/3", "1/3", 0.25], ["O", "12i", 0.0022, 0.3654, 0.6419]], "relaxed_in": "r²SCAN+U (U = 1 eV on Cr)", "starting_structure": "a calculated one from the Open Quantum Materials Database"}, "ground_state": {"method": "r²SCAN+U", "program": "our DFT code", "energy_above_hull_meV_per_atom": 51, "magnetic_order": "ferrimagnetic"}, "notes_on_the_results": {"notes": ["The remaining notes are on the crystal's structure and ground state.", "The crystal has moments on Ir, which has no U, and in our tests on such compounds so narrow a gap in r²SCAN+U was typically a seventh of HSE06's."]}, "run_times": {"this_property": ["Our DFT code, r²SCAN+U single point with Bader charges (18 atoms, 256 k-points, spin-polarised): 42 s on 16 vCPUs (Intel Xeon)."]}}